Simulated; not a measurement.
{"series": "on hydroxylated α-Al₂O₃(0001), with 15.3 bridging OH per nm²: first TaL₅ binds at O–H and loses L as HL; then the grafted group loses L as HL to another O–H; and in this step the grafted group loses L as HL to another O–H", "what_changes": "the ligand L", "about": "These values are gathered from the members' own records, and the series may have further members that aren't given here. A pair of members is compared in the methods that have both. The methods disagree on it if two put it in opposite orders, each by more than any stated margin, and it's otherwise too close to tell if one is within that margin. Signs are counted likewise. A percentage is null where the mean size is within the margin. Agreement between methods doesn't show that they're right.", "quantities": [{"quantity": "the barrier from the lowest earlier minimum on the surface to the saddle, in eV", "methods_and_checks": ["Plane-wave PAW DFT on slabs in VASP 6.6.1, with no zero-point terms. A learned potential proposed the structures, r²SCAN+rVV10 converged them, and any other method is a single point on those. This sort of step missed our check against measurements. Against 4 measured apparent activation energies, of silanes with silica's OH and of water with Al–CH₃, with zero-point terms added, r²SCAN+rVV10 was off by 0.27 eV on average (31% of their mean size), and too low in 2. On the same structures the error was 0.26 eV (30%) in HSE06-D3(BJ), 0.28 eV (33%) in rev-vdW-DF2, 0.48 eV (56%) in RPBE. Of 5 differences over 0.3 eV between those cases, r²SCAN+rVV10 had the right sign in 3, and was off by 0.45 eV (55%) on average. One reference was measured in supercritical CO₂, and one is our slope through two measured rates. No barrier of a metal precursor, or on a nitride, was checked. As a rough test of energies, one molecule's ligand exchanges in r²SCAN+rVV10 released this share of a whole cycle's measured heat, which includes the film's condensation: 72% for Al₂O₃. These checks, and any counts of repeated searches, are from calculations in our DFT code, another code. On our DFT code's structures for 81 cases, VASP's barriers and energies differed from that code's by a mean 0.016 eV in r²SCAN+rVV10 (1.4% of their mean size), by 0.009 eV or less in HSE06-D3(BJ) and RPBE (under 1%), and by 0.031 eV in rev-vdW-DF2 (3%). In the 38 quickest of 64 cases that were repeated whole, r²SCAN+rVV10's values differed by a median 0.013 eV (1%). But three of those searches ended with another path or site, and had values up to fourfold, or 1.5 eV, apart. RPBE has no dispersion term, so can put a state that dispersion binds, as it does a large adsorbed molecule, far too high. The methods' agreement is therefore also counted without it."], "members": [{"member": "Cl", "note": "Its own record lists a doubt. A form of the product in the next hollow, for which the graft has to give up one of its two anchors, lies 0.78 eV lower in r²SCAN+rVV10, and isn't counted.", "r²SCAN+rVV10": 1.0, "HSE06-D3(BJ)": 0.97, "rev-vdW-DF2": 0.91, "RPBE": 0.82}, {"member": "NMe₂", "note": "Its own record lists a doubt. Its largest rise ends at a product far above its lowest.", "r²SCAN+rVV10": 0.4, "HSE06-D3(BJ)": 0.43, "rev-vdW-DF2": 0.35, "RPBE": 0.41}], "agreement": {"margin": 0.03, "all methods but RPBE": {"on_each_member's_sign": {"agree": 2, "disagree": 0}, "on_each_pair's_order": {"agree": 1, "disagree": 0}}, "all methods": {"on_each_member's_sign": {"agree": 2, "disagree": 0}, "on_each_pair's_order": {"agree": 1, "disagree": 0}}, "HSE06-D3(BJ) against r²SCAN+rVV10": {"on_each_member's_sign": {"agree": 2, "disagree": 0}, "on_each_pair's_order": {"agree": 1, "disagree": 0}, "mean_difference": 0.0, "mean_absolute_difference_as_percent_of_the_mean_size": 4.3, "mean_absolute_difference_in_changes_between_members_as_percent_of_their_mean_size": 10.0}, "rev-vdW-DF2 against r²SCAN+rVV10": {"on_each_member's_sign": {"agree": 2, "disagree": 0}, "on_each_pair's_order": {"agree": 1, "disagree": 0}, "mean_difference": -0.07, "mean_absolute_difference_as_percent_of_the_mean_size": 10.0, "mean_absolute_difference_in_changes_between_members_as_percent_of_their_mean_size": 6.7}, "RPBE against r²SCAN+rVV10": {"on_each_member's_sign": {"agree": 2, "disagree": 0}, "on_each_pair's_order": {"agree": 1, "disagree": 0}, "mean_difference": -0.085, "mean_absolute_difference_as_percent_of_the_mean_size": 13.6, "mean_absolute_difference_in_changes_between_members_as_percent_of_their_mean_size": 31.7}}}, {"quantity": "the largest rise on the whole way from the reactants to the products, any desorption included, in eV", "methods_and_checks": ["Plane-wave PAW DFT on slabs in VASP 6.6.1, with no zero-point terms. A learned potential proposed the structures, r²SCAN+rVV10 converged them, and any other method is a single point on those. This sort of step missed our check against measurements. Against 4 measured apparent activation energies, of silanes with silica's OH and of water with Al–CH₃, with zero-point terms added, r²SCAN+rVV10 was off by 0.27 eV on average (31% of their mean size), and too low in 2. On the same structures the error was 0.26 eV (30%) in HSE06-D3(BJ), 0.28 eV (33%) in rev-vdW-DF2, 0.48 eV (56%) in RPBE. Of 5 differences over 0.3 eV between those cases, r²SCAN+rVV10 had the right sign in 3, and was off by 0.45 eV (55%) on average. One reference was measured in supercritical CO₂, and one is our slope through two measured rates. No barrier of a metal precursor, or on a nitride, was checked. As a rough test of energies, one molecule's ligand exchanges in r²SCAN+rVV10 released this share of a whole cycle's measured heat, which includes the film's condensation: 72% for Al₂O₃. These checks, and any counts of repeated searches, are from calculations in our DFT code, another code. On our DFT code's structures for 81 cases, VASP's barriers and energies differed from that code's by a mean 0.016 eV in r²SCAN+rVV10 (1.4% of their mean size), by 0.009 eV or less in HSE06-D3(BJ) and RPBE (under 1%), and by 0.031 eV in rev-vdW-DF2 (3%). In the 38 quickest of 64 cases that were repeated whole, r²SCAN+rVV10's values differed by a median 0.013 eV (1%). But three of those searches ended with another path or site, and had values up to fourfold, or 1.5 eV, apart. RPBE has no dispersion term, so can put a state that dispersion binds, as it does a large adsorbed molecule, far too high. The methods' agreement is therefore also counted without it."], "members": [{"member": "Cl", "note": "Its own record lists a doubt. A form of the product in the next hollow, for which the graft has to give up one of its two anchors, lies 0.78 eV lower in r²SCAN+rVV10, and isn't counted.", "r²SCAN+rVV10": 1.54, "HSE06-D3(BJ)": 1.46, "rev-vdW-DF2": 1.4, "RPBE": 0.82}, {"member": "NMe₂", "note": "Its own record lists a doubt. Its largest rise ends at a product far above its lowest.", "r²SCAN+rVV10": 2.08, "HSE06-D3(BJ)": 1.94, "rev-vdW-DF2": 1.88, "RPBE": 0.56}], "agreement": {"margin": 0.03, "all methods but RPBE": {"on_each_member's_sign": {"agree": 2, "disagree": 0}, "on_each_pair's_order": {"agree": 1, "disagree": 0}}, "all methods": {"on_each_member's_sign": {"agree": 2, "disagree": 0}, "on_each_pair's_order": {"agree": 0, "disagree": 1}}, "HSE06-D3(BJ) against r²SCAN+rVV10": {"on_each_member's_sign": {"agree": 2, "disagree": 0}, "on_each_pair's_order": {"agree": 1, "disagree": 0}, "mean_difference": -0.11, "mean_absolute_difference_as_percent_of_the_mean_size": 6.1, "mean_absolute_difference_in_changes_between_members_as_percent_of_their_mean_size": 11.1}, "rev-vdW-DF2 against r²SCAN+rVV10": {"on_each_member's_sign": {"agree": 2, "disagree": 0}, "on_each_pair's_order": {"agree": 1, "disagree": 0}, "mean_difference": -0.17, "mean_absolute_difference_as_percent_of_the_mean_size": 9.4, "mean_absolute_difference_in_changes_between_members_as_percent_of_their_mean_size": 11.1}, "RPBE against r²SCAN+rVV10": {"on_each_member's_sign": {"agree": 2, "disagree": 0}, "on_each_pair's_order": {"agree": 0, "disagree": 1}, "mean_difference": -1.12, "mean_absolute_difference_as_percent_of_the_mean_size": 61.9, "mean_absolute_difference_in_changes_between_members_as_percent_of_their_mean_size": 148.1}}}, {"quantity": "the reaction energy, in eV", "methods_and_checks": ["Plane-wave PAW DFT on slabs in VASP 6.6.1, with no zero-point terms. A learned potential proposed the structures, r²SCAN+rVV10 converged them, and any other method is a single point on those. This sort of step missed our check against measurements. Against 4 measured apparent activation energies, of silanes with silica's OH and of water with Al–CH₃, with zero-point terms added, r²SCAN+rVV10 was off by 0.27 eV on average (31% of their mean size), and too low in 2. On the same structures the error was 0.26 eV (30%) in HSE06-D3(BJ), 0.28 eV (33%) in rev-vdW-DF2, 0.48 eV (56%) in RPBE. Of 5 differences over 0.3 eV between those cases, r²SCAN+rVV10 had the right sign in 3, and was off by 0.45 eV (55%) on average. One reference was measured in supercritical CO₂, and one is our slope through two measured rates. No barrier of a metal precursor, or on a nitride, was checked. As a rough test of energies, one molecule's ligand exchanges in r²SCAN+rVV10 released this share of a whole cycle's measured heat, which includes the film's condensation: 72% for Al₂O₃. These checks, and any counts of repeated searches, are from calculations in our DFT code, another code. On our DFT code's structures for 81 cases, VASP's barriers and energies differed from that code's by a mean 0.016 eV in r²SCAN+rVV10 (1.4% of their mean size), by 0.009 eV or less in HSE06-D3(BJ) and RPBE (under 1%), and by 0.031 eV in rev-vdW-DF2 (3%). In the 38 quickest of 64 cases that were repeated whole, r²SCAN+rVV10's values differed by a median 0.013 eV (1%). But three of those searches ended with another path or site, and had values up to fourfold, or 1.5 eV, apart. RPBE has no dispersion term, so can put a state that dispersion binds, as it does a large adsorbed molecule, far too high. The methods' agreement is therefore also counted without it."], "members": [{"member": "Cl", "note": "Its own record lists a doubt. A form of the product in the next hollow, for which the graft has to give up one of its two anchors, lies 0.78 eV lower in r²SCAN+rVV10, and isn't counted.", "r²SCAN+rVV10": 1.54, "HSE06-D3(BJ)": 1.46, "rev-vdW-DF2": 1.4, "RPBE": 0.71}, {"member": "NMe₂", "note": "Its own record lists a doubt. Its largest rise ends at a product far above its lowest.", "r²SCAN+rVV10": -0.11, "HSE06-D3(BJ)": -0.22, "rev-vdW-DF2": -0.18, "RPBE": -1.27}], "agreement": {"margin": 0.03, "all methods but RPBE": {"on_each_member's_sign": {"agree": 2, "disagree": 0}, "on_each_pair's_order": {"agree": 1, "disagree": 0}}, "all methods": {"on_each_member's_sign": {"agree": 2, "disagree": 0}, "on_each_pair's_order": {"agree": 1, "disagree": 0}}, "HSE06-D3(BJ) against r²SCAN+rVV10": {"on_each_member's_sign": {"agree": 2, "disagree": 0}, "on_each_pair's_order": {"agree": 1, "disagree": 0}, "mean_difference": -0.095, "mean_absolute_difference_as_percent_of_the_mean_size": 11.5, "mean_absolute_difference_in_changes_between_members_as_percent_of_their_mean_size": 1.8}, "rev-vdW-DF2 against r²SCAN+rVV10": {"on_each_member's_sign": {"agree": 2, "disagree": 0}, "on_each_pair's_order": {"agree": 1, "disagree": 0}, "mean_difference": -0.105, "mean_absolute_difference_as_percent_of_the_mean_size": 12.7, "mean_absolute_difference_in_changes_between_members_as_percent_of_their_mean_size": 4.2}, "RPBE against r²SCAN+rVV10": {"on_each_member's_sign": {"agree": 2, "disagree": 0}, "on_each_pair's_order": {"agree": 1, "disagree": 0}, "mean_difference": -0.995, "mean_absolute_difference_as_percent_of_the_mean_size": 120.6, "mean_absolute_difference_in_changes_between_members_as_percent_of_their_mean_size": 20.0}}}]}